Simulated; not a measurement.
{"formula": "CuZn2GaTe4", "space_group": "I-42m", "property": "second-order optical susceptibility", "method": {"name": "r²SCAN perturbation theory to third order, for the electrons at low frequency with the ions held, on the structure from r²SCAN+rVV10", "program": "The DFT code, with our own scripts for the figures over directions", "known_error": "In our tests on CdTe, ZnGeP₂, GaAs and ZnO, whose gaps in r²SCAN are under 1.5 eV, the largest entries were 1.2, 1.2, 1.35 and 3.2 times those measured with infrared light (ZnO's by Zu et al., arXiv:2304.14532), and a smaller entry was far rougher."}, "notes": ["The response has local fields but no excitons, and keeps r²SCAN's own gap, which is about 1.2 eV on its k-mesh, though a mesh can miss the band edges.", "d is half of χ⁽²⁾, in Voigt's notation with x, y and z along a, b and c. Symmetry, and Kleinman's at low frequency, gives the entries that aren't listed, and all change sign in the inverted crystal.", "A powder's d is Kurtz and Perry's root mean square over orientations, which ignores phase matching. The largest d is a size, without its sign.", "Miller's ratio is the powder's d over the cube of the mean linear susceptibility.", "A direction in square brackets is a lattice vector's.", "The values leave out spin–orbit coupling.", "The remaining notes are on the crystal's structure and ground state.", "r²SCAN+rVV10 puts Cu's and Ag's filled d levels too high, so such a compound's gap is typically 0.6 to 1.1 eV too narrow, and can close.", "With spin–orbit coupling a gap in r²SCAN+rVV10 is usually too narrow, so it needn't be nearer the real one than the gap without."], "caution": "Some of these results are doubtful; see the notes after them.", "values": {"powder_d_pm_per_V": 79.9, "largest_d_with_pump_and_harmonic_polarised_alike_pm_per_V": 109, "light_polarised_for_that_d": "along [221]", "d_pm_per_V": {"d14": 94.6}, "refractive_indices_for_light_polarised": {"across c": 3.077, "along c": 3.047}, "miller_ratio_pm_per_V": 0.135}, "structure": {"cell": {"a": 6.043, "c": 12.049}, "sites": [["Cu", "2a", 0, 0, 0], ["Zn", "4d", 0, 0.5, 0.25], ["Ga", "2b", 0, 0, 0.5], ["Te", "8i", 0.245, 0.245, 0.1228]], "relaxed_in": "r²SCAN+rVV10", "starting_structure": "a calculated one from the Materials Project"}, "ground_state": {"method": "r²SCAN+rVV10", "program": "dft", "energy_above_hull_meV_per_atom": 5, "magnetic_order": "none"}, "notes_on_the_results": {"notes": ["The k-points, the basis and the real-space grids leave an error of up to about 16% of the largest entry of χ⁽²⁾. That is the program's own bound, whose part from the k-points was 2 to 25 times the true error in our tests. Where copper's 3d shell is filled, it lies too high in r²SCAN, which tends to make the gap far too narrow, so the electrons' response may be several times too large."]}, "run_times": {"this_property": ["r²SCAN DFPT Raman tensors and χ⁽²⁾ with their ground state, 2 runs (8 atoms, 640-point k-mesh for the field's response in a reduced basis): 39 min (4×4×4 k-mesh) and 39 min (5×5×5 k-mesh) on 16 vCPUs (AMD EPYC)."]}}